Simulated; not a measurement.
{"material": "amorphous Ge₂₆Te₄₀Se₃₄", "nominal_atomic_percent": {"Ge": 26.0, "Se": 34.0, "Te": 40.0}, "how_its_cells_were_made": "A learned potential (a NEP) cooled 6 melts of about 100 atoms (starting temperature 1200 K) at 0.7 K/ps, under 0.3 GPa, and another, PET-MAD, annealed them. VASP, in r²SCAN+rVV10 without spin, then relaxed each glass's atoms and volume at 0 K. The melts were cooled under a load, which was chosen to bring six trial glasses near their measured densities. So fast a quench leaves more disorder than a real glass has, and the composition may really crystallise or unmix.", "cells": 6, "density": {"method": "The volume that VASP's r²SCAN+rVV10 gave after the learned potential's quench.", "known_error": "It was about 4% under the measured density in 32 chalcogenide glasses and films.", "g_per_cm3": 4.84}, "thermal_conductivity": {"method": "Calculated by the harmonic theory of Allen and Feldman, in r²SCAN+rVV10 without spin, by our plane-wave PAW DFT code. That relaxed each cell's atoms again at its volume, to 0.003 eV/Å, and found its force constants by perturbation theory, at 300 eV and Γ. They were interpolated to 4×4×4 wavevectors, with the long-ranged forces of the Born charges. A mode's diffusivity sums its couplings to the others by the heat flux, and we gave that sum's delta function a Gaussian's standard deviation of 0.32 to 0.34 meV, which is four spacings of the lower half of the modes. The modes have Bose–Einstein statistics, and the structure is frozen at every temperature. Anharmonicity, the long free paths of sound waves, any electrons' heat and a film's interfaces are left out.", "known_error": "It usually reads low, and it failed its check on changes. For about 35 chalcogenide glasses and films at room temperature, it gave a median of about 0.75 of the measured value, and 0.6 to 1.15 for eight in ten. Most bulk selenides read about 0.7, as did Ge₂Sb₂Te₅, the best-measured film, while one laboratory's films and two Te-rich glasses mostly read high. It followed the changes among bulk Ge–Ga–Se glasses, but among like tellurides it did worse than assuming none. Other temperatures are unchecked, and many such glasses soften or crystallise below 600 K.", "numerical_tests": "In tests on about ten chalcogenide cells, another k-point moved the value at 300 K by up to 4%, and the recommended 500 eV by about 1% at most. Leaving out the Born charges' forces lowered it by 2 to 6%. VASP's force constants, with our own sum, gave 7% more in one cell. Twice the atoms moved GeSe₂'s by −1 ± 3%.", "at_300_k_w_per_m_k": 0.124, "its_standard_error_over_the_cells": 0.002, "by_cell_at_300_k_w_per_m_k": {"1": 0.118, "2": 0.116, "3": 0.13, "4": 0.127, "5": 0.124, "6": 0.13}, "thermal_diffusivity_at_300_k_mm2_per_s": 0.104, "by_temperature_w_per_m_k": {"100 K": 0.115, "150 K": 0.12, "200 K": 0.122, "250 K": 0.124, "300 K": 0.124, "400 K": 0.125, "500 K": 0.125, "600 K": 0.125}, "notes_on_the_results": {"cautions": ["Cell 2: It had an imaginary mode of 1.9 cm⁻¹ at Γ, and was pushed along that and relaxed again."]}}, "minimum_thermal_conductivity": {"method": "Cahill and Pohl's formula, for comparison, with the speeds of sound from Voigt's averages of VASP's r²SCAN+rVV10 elastic constants. For those a learned potential proposed how the ions follow a strain.", "known_error": "It reads high. For about 35 chalcogenides, the value at 300 K was a median 1.3 times the measured one, and 1.1 to 2.1 for eight in ten. Such cells' Young's moduli average about 14% under the measured ones, so the speeds are probably a little low.", "longitudinal_and_transverse_speeds_km_per_s": [2.15, 1.17], "at_300_k_w_per_m_k": 0.24, "at_high_temperature_w_per_m_k": 0.24}, "thermodynamics": {"method": "Our harmonic sums over the same r²SCAN+rVV10 modes of our DFT code, at constant volume.", "known_error": "They weren't checked against measurements. They leave out anharmonicity, expansion, the glass transition and the configurational entropy.", "heat_capacity_j_per_g_k": {"100 K": 0.189, "150 K": 0.22, "200 K": 0.234, "250 K": 0.242, "300 K": 0.247, "400 K": 0.251, "500 K": 0.254, "600 K": 0.255}, "vibrational_entropy_at_300_k_j_per_k_and_mole_of_atoms": 44.2, "zero_point_energy_mev_per_atom": 24.1}, "vibrations": {"method": "Our sums over the same harmonic r²SCAN+rVV10 modes and Allen–Feldman diffusivities of our DFT code, with the cells pooled. A participation ratio is 1 where all atoms share a mode's energy equally.", "known_error": "They weren't checked against measurements. In four cells of various glasses, VASP's wavenumbers agreed within about 5 cm⁻¹ (root mean square). So small a cell describes the lowest band poorly, and overstates a localised mode's participation ratio.", "columns": ["per cent of the modes", "their mean diffusivity in mm²/s", "per cent of the conductivity at 300 K", "their mean participation ratio at Γ", "per cent of the infrared intensity at Γ, by the Born charges of every cell"], "by_wavenumber_per_cm": {"0 to 20": [3.4, 0.407, 13.9, 0.34, 0.3], "20 to 40": [10.2, 0.259, 26.5, 0.43, 1.6], "40 to 60": [12.6, 0.181, 22.8, 0.43, 3.1], "60 to 80": [13.4, 0.13, 17.3, 0.43, 4.2], "80 to 100": [11.0, 0.09, 9.8, 0.38, 5.4], "100 to 120": [6.0, 0.053, 3.1, 0.24, 3.9], "120 to 140": [4.2, 0.023, 0.9, 0.14, 4.0], "140 to 160": [4.3, 0.014, 0.6, 0.11, 3.4], "160 to 180": [5.4, 0.012, 0.6, 0.1, 4.2], "180 to 200": [3.6, 0.007, 0.3, 0.07, 3.7], "200 to 220": [4.1, 0.009, 0.3, 0.06, 8.3], "220 to 240": [5.4, 0.016, 0.8, 0.08, 14.0], "240 to 260": [5.6, 0.031, 1.6, 0.13, 21.5], "260 to 280": [4.7, 0.022, 0.9, 0.11, 10.1], "280 to 300": [4.6, 0.016, 0.6, 0.1, 9.2], "300 to 320": [1.4, 0.006, 0.1, 0.06, 2.9], "320 to 340": [0.1, 0.0, 0.0, 0.03, 0.2]}}, "dielectric_response": {"method": "Perturbation theory in r²SCAN+rVV10 by our DFT code, on one shifted k-point, with the ions' part from the harmonic modes at Γ. One soft mode can dominate that part in a cell, so these are medians over every cell.", "known_error": "These weren't checked against measurements, and defect levels in a quenched cell's gap can inflate them. In 99 chalcogenide cells the electronic constant was a median 6% above that of a method in VASP, and the static one 9%. In every cell, the program warned that the k-points may be too few for this response.", "electronic_dielectric_constant": 9.86, "static_dielectric_constant": 15.6, "mean_born_charges_e": {"Ge": 2.35, "Se": -1.47, "Te": -0.31}}, "run_times": ["r²SCAN+rVV10 relaxation, perturbation theory with a field and Allen–Feldman sums in our DFT code, 6 runs (100 atoms): 1,153 to 6,481 s each on 16 vCPUs (AMD EPYC)."]}